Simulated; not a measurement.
{"formula": "AlPSe4", "space_group": "C2/c", "property": "dielectric response", "method": {"name": "r²SCAN perturbation theory for the field, and r²SCAN+rVV10 finite displacements for the vibrations, at 0 K", "program": "dft", "known_error": "In our tests against measurements, in r²SCAN, electronic permittivities of main-group and closed-shell compounds were typically 4% too high (65 crystals), and static ones under 20 were 4% off (85, mostly measured at room temperature)."}, "notes": ["The indices and the reflectance, at normal incidence, hold well below the gap and above the vibrations, and the polarisability is by Clausius and Mossotti's relation. A single permittivity is a mean over directions, and the single index and the reflectance follow from the mean electronic permittivity. The principal indices are listed lowest first, and the birefringence is their spread.", "Tensors have x along a and y in the plane of a and b, and a Born tensor is that of the atom at its site's listed position, with a row for each direction of the field. An element's sites are numbered in the structure's order.", "The listed frequencies are harmonic, at Γ and transverse, with each degenerate set given once. Stability away from Γ wasn't calculated.", "The remaining notes are on the crystal's structure and ground state.", "The gap in r²SCAN+rVV10 is typically 20 to 30% too narrow, by our tests."], "caution": "The crystal's structure or ground state is in some doubt; see the notes after the results.", "values": {"static_permittivity": 6.37, "electronic_permittivity": 5.12, "ionic_permittivity": 1.25, "refractive_index": 2.26, "principal_refractive_indices": [2.096, 2.194, 2.481], "birefringence": 0.384, "reflectance_below_the_gap": 0.15, "electronic_polarisability_Å3_per_formula_unit": 23.2, "static_permittivity_tensor": [[5.13, 0, -0.22], [0, 9.06, 0], [-0.22, 0, 4.91]], "electronic_permittivity_tensor": [[4.72, 0, -0.18], [0, 6.15, 0], [-0.18, 0, 4.49]], "born_charges_e": [{"site": "Al", "mean": 2.22, "tensor": [[1.39, 0, -0.12], [0, 3.98, 0], [-0.07, 0, 1.28]]}, {"site": "P", "mean": 2.27, "tensor": [[1.38, 0, -0.08], [0, 3.87, 0], [0.13, 0, 1.56]]}, {"site": "Se1", "mean": -1.1, "tensor": [[-0.43, -0.04, 0.26], [0.03, -1.89, 0.23], [0.06, 0.09, -0.98]]}, {"site": "Se2", "mean": -1.14, "tensor": [[-0.95, 0.04, -0.16], [0.09, -2.03, 0.05], [-0.09, -0.04, -0.45]]}], "infrared_active_frequencies_cm-1": [36, 78, 81, 89, 127, 130, 196, 197, 238, 302, 314, 359, 436, 444, 480], "permittivity_that_each_adds": [0.01, 0.0, 0.04, 0.05, 0.01, 0.0, 0.0, 0.01, 0.0, 0.03, 0.01, 0.95, 0.08, 0.07, 0.0], "other_optical_frequencies_cm-1": [22, 23, 51, 54, 81, 85, 88, 125, 134, 194, 196, 236, 302, 314, 358, 439, 454, 472], "highest_polar_longitudinal_frequency_cm-1": 481}, "structure": {"cell": {"a": 11.157, "b": 5.969, "c": 11.223, "beta": 115.99}, "sites": [["Al", "4e", 0, 0.0608, 0.25], ["P", "4e", 0, 0.5603, 0.25], ["Se", "8f", 0.046, 0.2113, 0.9211], ["Se", "8f", 0.1722, 0.3333, 0.2953]], "relaxed_in": "r²SCAN+rVV10", "starting_structure": "a calculated one from the Open Quantum Materials Database"}, "ground_state": {"method": "r²SCAN+rVV10", "program": "dft", "energy_above_hull_meV_per_atom": 18, "magnetic_order": "none"}, "notes_on_the_results": {"notes": ["Of the 1.25 that the ions add to the mean permittivity, 0.95 comes from the vibration at 359 cm⁻¹ (kinetic energy 53% Al, 31% P and 15% Se). The polar vibrations' mean frequency, weighted by what each adds and taken over inverse squares, is 278 cm⁻¹. That leaves out those under 89 cm⁻¹, which together add only 0.04.", "The lowest optical vibration's kinetic energy is 85% Se, and the highest one's 56% P and 35% Al.", "The structure's symmetry forbids piezoelectricity.", "The remaining notes are on the crystal's structure and ground state.", "The crystal's relaxation began in space group P-1 with 12 atoms in the primitive cell, and ended within 0.03 Å of the higher symmetry of space group C2/c.", "The crystal lies 18 meV per atom above another structure of this formula, one built by analogy with a form of AlPS₄, in space group P-42c."]}, "run_times": {"this_property": ["r²SCAN+rVV10 finite-difference Γ-point phonons with their ground state (12 atoms, 60 k-points): 2.0 min on 16 vCPUs (AMD EPYC).", "r²SCAN DFPT permittivity and Born charges with their ground state (12 atoms, 60 k-points, further k-points of its own for the field's response): 41 s on 16 vCPUs (Intel Xeon).", "Together these used 44 vCPU-minutes."]}}